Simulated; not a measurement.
{"formula": "Tl3ThCl7", "space_group": "Cm", "property": "spin–orbit splittings at the band edges", "method": {"name": "r²SCAN with spin–orbit coupling", "program": "dft", "known_error": "In our tests on 11 semiconductors with no atom heavier than tellurium, r²SCAN's split-off energies were typically 5% under the measured ones (in Carrier and Wei, arXiv:cond-mat/0403409), while its gaps are usually too narrow, and its spin splittings have had only one test against measurement (Sakano et al., arXiv:1205.3005)."}, "notes": ["The bands, and so the gap, were made self-consistent with spin–orbit coupling, with no atom moved.", "Coordinates of k are in the reciprocal axes of the conventional cell.", "The remaining notes are on the crystal's structure and ground state.", "Without spin–orbit coupling, the gap in r²SCAN+rVV10 of a halide of Tl or Pb is typically about 10% too narrow.", "With spin–orbit coupling a gap in r²SCAN+rVV10 is usually too narrow, so it needn't be nearer the real one than the gap without."], "caution": "The crystal's structure or ground state is in some doubt; see the notes after the results.", "structure": {"cell": {"a": 9.033, "b": 10.615, "c": 7.394, "beta": 109.87}, "sites": [["Tl", "2a", 0, 0, 0], ["Tl", "4b", 0.0796, 0.2446, 0.4498], ["Th", "2a", 0.497, 0, 0.9186], ["Cl", "2a", 0.1729, 0, 0.7069], ["Cl", "2a", 0.3833, 0, 0.2134], ["Cl", "2a", 0.6677, 0, 0.6753], ["Cl", "4b", 0.2292, 0.3407, 0.1425], ["Cl", "4b", 0.4204, 0.2381, 0.7588]], "relaxed_in": "r²SCAN+rVV10", "starting_structure": "a calculated one from the Alexandria database"}, "values": {"r²SCAN_gap_without_the_coupling_eV": 4.13, "r²SCAN_gap_with_the_coupling_eV": 3.88, "valence_top_at": "zone-boundary point k = (0.5, 0.5, 0)", "conduction_bottom_at": "near k = (0, 0.67, 0.5)", "valence_spin_splitting_meV": 0, "valence_spin_splitting_coefficient_α_eV_Å": 0.09, "conduction_spin_splitting_meV": 160, "conduction_spin_splitting_coefficient_α_eV_Å": 0.51}, "ground_state": {"method": "r²SCAN+rVV10", "program": "dft", "energy_above_hull_meV_per_atom": 37, "magnetic_order": "none"}, "notes_on_the_results": {"notes": ["Without the coupling, neither edge is a threefold level that lies clear of the other bands, so no split-off energy is given.", "Spins at the valence edge: the band's two branches lie within 1 meV of each other. Near the zone-boundary point k = (0.5, 0.5, 0) they part by 2αk, with a linear coefficient α of 0.09 eV Å along [1 0 2], under 0.05 along [2 −3 −1], and next to nothing at right angles to both. The spins mix Rashba's pattern with Dresselhaus's. Their component along any one axis makes up at most 85% of their squared length, with each direction of k weighted by its splitting squared. Rashba's pattern makes up 43% of the spins' squared length, with the same weights.", "Spins at the conduction edge: the band's two branches lie 160 meV apart. The edge lies 0.197 Å⁻¹ from the zone-boundary point k = (1, 0, −0.5), where time reversal makes them meet, and 70 meV lower than the band there. Near that point they part by 2αk, with a linear coefficient α of 0.51 eV Å along [0 1 0], 0.17 roughly along [1 0 −3], and next to nothing at right angles to both. The spins keep mostly to one axis, along [3 0 −2]. Their component along it makes up 94% of their squared length, with each direction of k weighted by its splitting squared. But the spin–orbit field that splits the branches keeps less to one axis than the spins do, since they follow it more fully along some axes than along others. The field's share, which is the largest α² over the sum of α² along α's three principal axes, is 90%, and counts as the overall share. Rashba's pattern makes up 29% of the spins' squared length, with the same weights.", "The remaining notes are on the crystal's structure and ground state.", "The crystal's relaxation moved far from the starting structure."]}, "run_times": {"this_property": ["r²SCAN single point, 2 runs (11 atoms): 24 s (36 k-points) and 51 s (120 k-points) on 4 vCPUs (Intel Xeon).", "r²SCAN single point with band energies (11 atoms, 36 k-points, bands at 73 k-points): 14 s on 16 vCPUs (Intel Xeon).", "r²SCAN single point with band energies, 2 runs (11 atoms, 36 k-points): 50 s (bands at 30 k-points) and 54 s (bands at 39 k-points) on 4 vCPUs (Intel Xeon).", "r²SCAN+SOC single point with band energies (11 atoms, 36 k-points, with a search for the band edges over many further k-points): 58 s on 16 vCPUs (Intel Xeon).", "Together these used 31 vCPU-minutes."]}}